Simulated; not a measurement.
{"formula": "ScCu2AgGa2", "space_group": "P-3m1", "property": "optical response and colour of a metal", "method": {"name": "r²SCAN", "program": "dft", "known_error": "In our tests on 21 metals, its reflectance near 633 nm missed the measured one by 4 percentage points in the median, but by 19 to 28 in copper, TiN and AuAl₂, and in an earlier test by 38 in VN."}, "notes": ["The spectrum is that of independent particles, without local fields or spin–orbit coupling. The free electrons' damping isn't calculated, but taken as 0.1 eV. The transitions between bands are smeared by 0.1 eV, and their lifetimes, which would smooth peaks and dips, are left out.", "A reflectance is a flat surface's at normal incidence, and the colour is that of its mirror reflection in daylight. They and ε are means over polarisations. The film is free-standing and has that mean ε, and the sunlight is AM1.5G. The sphere is far smaller than the wavelength, and a value for a range is a mean over photon energy.", "r²SCAN puts the filled d bands of Cu too high, so any transitions from them begin too low, in a true metal by some tenths of an eV.", "The lowest plasmon is taken as the first energy at which ε₁ rises through zero with an ε₂ under 2, or under 5 if that zero is sharp. The strongest peak of energy loss can lie far higher. Over 8 eV ε₁ often grazes zero, so the plasmon can be many eV wide, and another zero could have counted. Its energy hasn't been tested against measurement."], "structure": {"cell": {"a": 4.251, "c": 5.944}, "sites": [["Sc", "1a", 0, 0, 0], ["Cu", "2d", "1/3", "2/3", 0.2642], ["Ag", "1b", 0, 0, 0.5], ["Ga", "2d", "1/3", "2/3", 0.744]], "relaxed_in": "r²SCAN", "starting_structure": "a calculated one from the Alexandria database"}, "values": {"unscreened_plasma_energy_of_free_electrons_eV": 5.5, "least_unscreened_plasma_energy_over_polarisations_eV": 5.3, "polarisation_of_plasmon_and_onset": "none, as they are those of the mean ε", "lowest_plasmon_eV": 13.59, "interband_onset_eV": null, "reflectance_percent": {"450 nm": 49, "550 nm": 55, "633 nm": 62, "650 nm": 65}, "permittivity_at_633_nm": {"ε1": -9.4, "ε2": 11}, "interband_ε2": {"0.5 eV": 100, "0.75 eV": 69, "1 eV": 32, "1.25 eV": 27, "1.5 eV": 19, "2 eV": 10, "3 eV": 9.9, "5 eV": 6.2}, "plasmonic_quality_−ε1/ε2_at_633_nm": 0.85, "colour_CIELAB": {"L*": 79, "a*": 4, "b*": 7, "C*": 8}, "sunlight_absorbed_by_an_opaque_piece_percent": 33, "daylight_through_a_10_nm_film_percent": 39, "width_of_hyperbolic_range_eV": 0.0, "absorption_of_a_small_sphere_in_water_um2_per_um3": {"400 to 700 nm": 22, "700 to 1350 nm": 4.5}, "mean_interband_ε2_from_800_to_2500_nm": 47}, "ground_state": {"method": "r²SCAN", "program": "dft", "energy_above_hull_meV_per_atom": 71, "magnetic_order": "none"}, "notes_on_the_results": {"notes": ["The free electrons' plasma energy is 5.50 eV (5.3 across c and 5.9 along c). The mean ε₁ first rises through zero at 2.83 eV, but with an ε₂ of 9.7 that is too damped to count as a plasmon. The lowest zero that is sharp, or has little loss, is the plasmon at 13.59 eV. By axis, the lowest plasmons are: none under 8 eV (a zero at 2.37 eV is too damped) across c and 3.58 eV along c.", "Up to 8 eV, the mean ε₂ of the transitions between bands has local peaks of 108 at 0.6 eV, 14 at 4.1 eV and 6.4 at 5.8 eV. It is already over 1 at 0.3 eV, the lowest energy that is looked at, so no onset is given. A clear window, in which it stays under 1 just above the plasmon, is looked for only where the plasmon lies under 5 eV.", "At 633 nm, by axis, ε is −4.9 + 9.5i across c and −19 + 14i along c. Depending on the polarisation, it reflects 55% across c and 77% along c, a contrast of 23 points by the unrounded values.", "Between 0.5 and 5 eV, a small sphere of it in water absorbs with its most prominent peak at 3.43 eV, where its cross-section for each volume is 37 μm² per μm³ and ε is −1.7 + 4.8i for the polarisation that absorbs most. By 5 eV that cross-section has risen further, to 81. The sphere's plasmon needs ε₁ near −3.5 and a small ε₂.", "From 2.38 eV to 3.57 eV, ε₁ is negative for one polarisation and positive for another, and that is the widest of several such stretches. But to count as hyperbolic it has to be larger in size than ε₂ in both, and no such range is 0.05 eV wide. Within that stretch it comes nearest at 2.60 eV, where ε is 3.6 + 10i across c and −8.4 + 7.1i along c."]}, "run_times": {"this_property": ["r²SCAN single point with independent-particle optics (6 atoms, 800 k-points, 83 bands, k·p interpolation between the k-points): 53 s on 4 vCPUs (Intel Xeon)."]}}